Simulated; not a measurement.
{"formula": "Ag2Zn3Al2", "space_group": "C2/m", "property": "electric field gradients and quadrupole couplings", "method": {"name": "r²SCAN", "program": "our DFT code", "known_error": "In our tests on 74 crystals, 83 quadrupole couplings of various elements lay typically 10% from the measured ones, and within 25% four times in five, though small ones can be far off."}, "notes": ["The gradients are for atoms at rest. Vzz is the tensor's principal value of largest size. A coupling is the size of eQVzz/h, for the isotope's tabulated quadrupole moment Q (Stone, IAEA, INDC(NDS)-0833, 2021). A site's number counts its element's sites in the structure's order."], "caution": "Some of these results are doubtful; see the notes after them.", "structure": {"cell": {"a": 13.196, "b": 2.981, "c": 6.437, "beta": 118.32}, "sites": [["Ag", "4i", 0.145, 0, 0.4745], ["Zn", "2a", 0, 0, 0], ["Zn", "4i", 0.2142, 0, 0.1284], ["Al", "4i", 0.4363, 0, 0.2559]], "relaxed_in": "r²SCAN", "starting_structure": "a calculated one from the Alexandria database"}, "values": {"sites": {"Ag": {"Vzz_1e21_V_per_m2": -0.43, "asymmetry": 0.63}, "Zn1": {"Vzz_1e21_V_per_m2": 4.32, "asymmetry": 0.49, "isotope": "67Zn", "quadrupole_coupling_size_MHz": 12.7, "highest_NQR_line_MHz": 3.66}, "Zn2": {"Vzz_1e21_V_per_m2": 3.21, "asymmetry": 0.53, "isotope": "67Zn", "quadrupole_coupling_size_MHz": 9.46, "highest_NQR_line_MHz": 2.71}, "Al": {"Vzz_1e21_V_per_m2": 1.21, "asymmetry": 0.38, "Vzz_axis": "along b", "isotope": "27Al", "quadrupole_coupling_size_MHz": 4.28, "highest_NQR_line_MHz": 1.25}}}, "ground_state": {"method": "r²SCAN", "program": "our DFT code", "energy_above_hull_meV_per_atom": 68, "magnetic_order": "none"}, "repeats": [{"of": "a calculation of field gradients", "report": ["Electric field gradients at Al, by VASP in r²SCAN, for the crystal at rest. Vzz is the tensor's principal value of largest size, in 10²¹ V/m², and η its asymmetry. C_Q is the size of eQVzz/h, for ²⁷Al, which has spin 5/2 and Q = +146.6 mb. Every atom is held where it was in our DFT code's calculation of the field gradients.", "Al: Vzz = +1.23 along b and η = 0.39, so ²⁷Al has C_Q = 4.36 MHz and its highest NQR line at 1.27 MHz.", "Vzz at other sites: Ag −0.59, Zn1 +4.24, Zn2 +3.15.", "In our tests in r²SCAN, gradients of over 10²¹ V/m² differed between the two codes by 2.5% in the median, and by 14% or more at one site in ten.", "The number of sites follows from the structure, which the repeat holds, so it isn't checked."]}], "notes_on_the_results": {"notes": ["By Löwdin's projections, Al's p orbital along the axis of Vzz holds 0.82 electrons, and the two across it 1.04 each on average. These counts move charge from anions to cations, so they compare only between sites with like neighbours, and to about 0.03 electron. In our tests such counts followed large changes of a gradient, but not always those of about 10%.", "At Ag, Zn1 and Zn2, a coarser mesh of k-points may change the gradient by up to a quarter, or by 0.04 × 10²¹ V/m² where it is small."]}, "run_times": {"this_property": ["Our DFT code, r²SCAN single point with electric field gradients, 2 runs (7 atoms): 26 s (1,728 k-points) and 41 s (3,645 k-points) on 16 vCPUs (Intel Xeon).", "Our DFT code, r²SCAN single point (7 atoms, 864 k-points): 27 s on 16 vCPUs (Intel Xeon).", "Together these used 25 vCPU-minutes."]}}